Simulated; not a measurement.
{"series": "Selective deposition: AlH₃(NMe₃) [trihydrido(trimethylamine)aluminium] on each surface", "what_changes": "the surface", "about": "These values are gathered from the members' own records, and the series may have further members that aren't given here. A pair of members is compared in the methods that have both. The methods disagree on it if two put it in opposite orders, each by more than any stated margin, and it's otherwise too close to tell if one is within that margin. Signs are counted likewise. A percentage is null where the mean size is within the margin. Agreement between methods doesn't show that they're right.", "quantities": [{"quantity": "the whole molecule's adsorption energy, in eV", "methods_and_checks": ["Plane-wave PAW DFT on slabs in the DFT code. Learned potentials proposed the structures, r²SCAN+rVV10 converged them, and any other method is a single point on those. Energies have no zero-point terms. The fastest of the searched reactions is taken for each member, by transition-state theory at 250 °C and 10 Pa, so its sort can change along the series. No rate can exceed the gas's collisions with a site. A star marks what is bound to the surface, and an amorphous face is one small patch, whose sites may not be typical. A product can fall back until its by-product leaves, or until a further step uses it up, which is assumed to take a second. An H atom that splits off an arriving molecule on a metal is assumed not to return. This method's transition states missed our check against measurements: r²SCAN+rVV10 put 18 of 19, mostly of small molecules on silicon and metals, lower against the gas than experiments do, and was off by 0.38 eV on average (76% of their mean size, or 3.7 decades in a rate at 250 °C), and rev-vdW-DF2 by 0.30 eV (59%). A second check judged r²SCAN+rVV10's mean errors by pass marks that we fixed beforehand. Its measurements are mostly of small molecules, and its desorptions mostly of weakly bound ones, near 200 K. The 55 free-energy barriers to desorption from metals were 22% off, mostly too high, which passes, but is no better than guessing one value for all (rev-vdW-DF2 was 30% off, mostly too low, and misses). Without Au and Ag r²SCAN+rVV10's error is 32%, which would miss. The 31 on bare oxides and graphite were 18% off, which passes (rev-vdW-DF2 was 29% off, and misses). The 20 prefactors of desorption were 1.5 decades off, mostly too high, which only just passes, but is no better than guessing one value for all. The 16 free-energy barriers to a first reaction on metals were 26% off, mostly too low, which misses (rev-vdW-DF2 was 26% off, mostly too low, and misses). The 14 free-energy barriers to a layer's decomposition on metals were 51% off, mostly too high, which misses, and is no better than guessing one value for all (rev-vdW-DF2 was 50% off, and misses). The worst was four times too high, in a perfect layer that left its fragments no free site, and 3 more layers gave no value. The 10 chances that a precursor reacts at a collision were 4.2 decades off, too high in 8, which misses, and is no better than guessing one value for all (rev-vdW-DF2 was 4.0 decades off, too high in 8, and misses). About half of those references are our estimates from the dose that saturates a face, whereas the calculation is for its best site. The 12 chances that H₂ or CH₄ reacts at a collision with a metal were 1.6 decades off, too high in 12, which passes (rev-vdW-DF2 was 1.0 decades off, too high in 10, and passes). The 43 full layers' densities were 27% off, which misses. On metals the outcome was right for 42 of 43 molecules that react on heating, and 18 of 27 that leave whole, which misses. Another 5 of its slowest cases hadn't ended. No rate was checked for a precursor of Mo, Ru or Hf, on a native oxide, or for any precursor on a layer. These are calculated steps on ideal slabs, and no forecast of whether or where a film grows, even where the methods agree. A rule that we built on such steps called 22 of 50 published cases of selective deposition rightly (44%), where always saying “no selectivity” gets 25."], "members": [{"member": "amorphous SiO₂ with 4.1 OH per nm²", "r²SCAN+rVV10": -1.17, "rev-vdW-DF2": -1.14, "optB88-vdW": -1.37, "HSE06-D3(BJ)": -1.29, "ωB97M-V": -1.14}, {"member": "amorphous Si₃N₄ with 4.3 NH₂ and 4.3 NH per nm²", "r²SCAN+rVV10": -1.09, "rev-vdW-DF2": -1.0, "optB88-vdW": -1.15, "HSE06-D3(BJ)": -1.21, "ωB97M-V": -1.16}, {"member": "bare Cu(111)", "r²SCAN+rVV10": -1.93, "rev-vdW-DF2": -1.48, "optB88-vdW": -1.42}, {"member": "bare Ru(0001)", "r²SCAN+rVV10": -4.69, "rev-vdW-DF2": -4.09, "optB88-vdW": -3.89}, {"member": "bare TiN(100)", "r²SCAN+rVV10": -2.12, "rev-vdW-DF2": -1.87, "optB88-vdW": -1.94}, {"member": "methylated amorphous SiO₂ (a model of SiOCH), with 2.8 Si–CH₃ and 1.4 OH per nm²", "r²SCAN+rVV10": -0.78, "rev-vdW-DF2": -0.75, "optB88-vdW": -0.95, "HSE06-D3(BJ)": -0.87, "ωB97M-V": -0.8}], "agreement": {"margin": 0.03, "all methods": {"on_each_member's_sign": {"agree": 6, "disagree": 0}, "on_each_pair's_order": {"agree": 14, "disagree": 0, "too_close_to_tell": 1}}, "rev-vdW-DF2 against r²SCAN+rVV10": {"on_each_member's_sign": {"agree": 6, "disagree": 0}, "on_each_pair's_order": {"agree": 15, "disagree": 0}, "mean_difference": 0.242, "mean_absolute_difference_as_percent_of_the_mean_size": 12.3, "mean_absolute_difference_in_changes_between_members_as_percent_of_their_mean_size": 18.2}, "optB88-vdW against r²SCAN+rVV10": {"on_each_member's_sign": {"agree": 6, "disagree": 0}, "on_each_pair's_order": {"agree": 15, "disagree": 0}, "mean_difference": 0.177, "mean_absolute_difference_as_percent_of_the_mean_size": 16.3, "mean_absolute_difference_in_changes_between_members_as_percent_of_their_mean_size": 31.1}, "HSE06-D3(BJ) against r²SCAN+rVV10": {"on_each_member's_sign": {"agree": 3, "disagree": 0}, "on_each_pair's_order": {"agree": 3, "disagree": 0}, "mean_difference": -0.11, "mean_absolute_difference_as_percent_of_the_mean_size": 10.9, "mean_absolute_difference_in_changes_between_members_as_percent_of_their_mean_size": 7.7}, "ωB97M-V against r²SCAN+rVV10": {"on_each_member's_sign": {"agree": 3, "disagree": 0}, "on_each_pair's_order": {"agree": 2, "disagree": 0, "too_close_to_tell": 1}, "mean_difference": -0.02, "mean_absolute_difference_as_percent_of_the_mean_size": 3.9, "mean_absolute_difference_in_changes_between_members_as_percent_of_their_mean_size": 25.6}}}, {"quantity": "the energy of the fastest reaction's top, from the reactants, in eV", "methods_and_checks": ["Plane-wave PAW DFT on slabs in the DFT code. Learned potentials proposed the structures, r²SCAN+rVV10 converged them, and any other method is a single point on those. Energies have no zero-point terms. The fastest of the searched reactions is taken for each member, by transition-state theory at 250 °C and 10 Pa, so its sort can change along the series. No rate can exceed the gas's collisions with a site. A star marks what is bound to the surface, and an amorphous face is one small patch, whose sites may not be typical. A product can fall back until its by-product leaves, or until a further step uses it up, which is assumed to take a second. An H atom that splits off an arriving molecule on a metal is assumed not to return. This method's transition states missed our check against measurements: r²SCAN+rVV10 put 18 of 19, mostly of small molecules on silicon and metals, lower against the gas than experiments do, and was off by 0.38 eV on average (76% of their mean size, or 3.7 decades in a rate at 250 °C), and rev-vdW-DF2 by 0.30 eV (59%). A second check judged r²SCAN+rVV10's mean errors by pass marks that we fixed beforehand. Its measurements are mostly of small molecules, and its desorptions mostly of weakly bound ones, near 200 K. The 55 free-energy barriers to desorption from metals were 22% off, mostly too high, which passes, but is no better than guessing one value for all (rev-vdW-DF2 was 30% off, mostly too low, and misses). Without Au and Ag r²SCAN+rVV10's error is 32%, which would miss. The 31 on bare oxides and graphite were 18% off, which passes (rev-vdW-DF2 was 29% off, and misses). The 20 prefactors of desorption were 1.5 decades off, mostly too high, which only just passes, but is no better than guessing one value for all. The 16 free-energy barriers to a first reaction on metals were 26% off, mostly too low, which misses (rev-vdW-DF2 was 26% off, mostly too low, and misses). The 14 free-energy barriers to a layer's decomposition on metals were 51% off, mostly too high, which misses, and is no better than guessing one value for all (rev-vdW-DF2 was 50% off, and misses). The worst was four times too high, in a perfect layer that left its fragments no free site, and 3 more layers gave no value. The 10 chances that a precursor reacts at a collision were 4.2 decades off, too high in 8, which misses, and is no better than guessing one value for all (rev-vdW-DF2 was 4.0 decades off, too high in 8, and misses). About half of those references are our estimates from the dose that saturates a face, whereas the calculation is for its best site. The 12 chances that H₂ or CH₄ reacts at a collision with a metal were 1.6 decades off, too high in 12, which passes (rev-vdW-DF2 was 1.0 decades off, too high in 10, and passes). The 43 full layers' densities were 27% off, which misses. On metals the outcome was right for 42 of 43 molecules that react on heating, and 18 of 27 that leave whole, which misses. Another 5 of its slowest cases hadn't ended. No rate was checked for a precursor of Mo, Ru or Hf, on a native oxide, or for any precursor on a layer. These are calculated steps on ideal slabs, and no forecast of whether or where a film grows, even where the methods agree. A rule that we built on such steps called 22 of 50 published cases of selective deposition rightly (44%), where always saying “no selectivity” gets 25."], "members": [{"member": "amorphous SiO₂ with 4.1 OH per nm²", "note": "O–H* + AlH₃(NMe₃) → O–AlH₂(NMe₃)* + H₂.", "r²SCAN+rVV10": -0.75, "rev-vdW-DF2": -0.7, "optB88-vdW": -0.9, "HSE06-D3(BJ)": -0.76, "ωB97M-V": -0.58}, {"member": "amorphous Si₃N₄ with 4.3 NH₂ and 4.3 NH per nm²", "note": "AlH₃(NMe₃) → AlH₃* + NMe₃. Its saddle is very loose, or another motion's. In r²SCAN+rVV10 its products lie 0.35 eV above that top, which can matter more to its rate.", "r²SCAN+rVV10": -0.66, "rev-vdW-DF2": -0.61, "optB88-vdW": -0.77, "HSE06-D3(BJ)": -0.84, "ωB97M-V": -0.71}, {"member": "bare Cu(111)", "note": "AlH₃(NMe₃) → AlH₂(NMe₃)* + H*. A path with no barrier was found."}, {"member": "bare Ru(0001)", "note": "AlH₃(NMe₃) → AlH₂(NMe₃)* + H*.", "r²SCAN+rVV10": -4.58, "rev-vdW-DF2": -3.99, "optB88-vdW": -3.77}, {"member": "bare TiN(100)", "note": "AlH₃(NMe₃) → AlH₃* + NMe₃*, and then C₃H₉N leaves to the gas. Another proposed path, which might be lower, came to nothing in DFT. Its saddle is very loose, or another motion's. Its by-product was taken away and the rest relaxed. A short scan of any bond that held it met nothing harder than the reaction itself, but no saddle was searched for, so the rate is an upper limit. In r²SCAN+rVV10 its products lie 0.35 eV above that top, which can matter more to its rate.", "r²SCAN+rVV10": -1.49, "rev-vdW-DF2": -1.3, "optB88-vdW": -1.41}, {"member": "methylated amorphous SiO₂ (a model of SiOCH), with 2.8 Si–CH₃ and 1.4 OH per nm²", "note": "O–H* + AlH₃(NMe₃) → O–AlH₂(NMe₃)* + H₂.", "r²SCAN+rVV10": -0.3, "rev-vdW-DF2": -0.23, "optB88-vdW": -0.39, "HSE06-D3(BJ)": -0.31, "ωB97M-V": -0.19}], "agreement": {"margin": 0.03, "all methods": {"on_each_member's_sign": {"agree": 5, "disagree": 0}, "on_each_pair's_order": {"agree": 9, "disagree": 1}}, "rev-vdW-DF2 against r²SCAN+rVV10": {"on_each_member's_sign": {"agree": 5, "disagree": 0}, "on_each_pair's_order": {"agree": 10, "disagree": 0}, "mean_difference": 0.19, "mean_absolute_difference_as_percent_of_the_mean_size": 12.2, "mean_absolute_difference_in_changes_between_members_as_percent_of_their_mean_size": 13.0}, "optB88-vdW against r²SCAN+rVV10": {"on_each_member's_sign": {"agree": 5, "disagree": 0}, "on_each_pair's_order": {"agree": 10, "disagree": 0}, "mean_difference": 0.108, "mean_absolute_difference_as_percent_of_the_mean_size": 15.9, "mean_absolute_difference_in_changes_between_members_as_percent_of_their_mean_size": 22.5}, "HSE06-D3(BJ) against r²SCAN+rVV10": {"on_each_member's_sign": {"agree": 3, "disagree": 0}, "on_each_pair's_order": {"agree": 2, "disagree": 1}, "mean_difference": -0.0667, "mean_absolute_difference_as_percent_of_the_mean_size": 11.7, "mean_absolute_difference_in_changes_between_members_as_percent_of_their_mean_size": 37.8}, "ωB97M-V against r²SCAN+rVV10": {"on_each_member's_sign": {"agree": 3, "disagree": 0}, "on_each_pair's_order": {"agree": 2, "disagree": 1}, "mean_difference": 0.0767, "mean_absolute_difference_as_percent_of_the_mean_size": 19.3, "mean_absolute_difference_in_changes_between_members_as_percent_of_their_mean_size": 48.9}}}, {"quantity": "the fastest reaction's barrier from the bound molecule, in eV", "methods_and_checks": ["Plane-wave PAW DFT on slabs in the DFT code. Learned potentials proposed the structures, r²SCAN+rVV10 converged them, and any other method is a single point on those. Energies have no zero-point terms. The fastest of the searched reactions is taken for each member, by transition-state theory at 250 °C and 10 Pa, so its sort can change along the series. No rate can exceed the gas's collisions with a site. A star marks what is bound to the surface, and an amorphous face is one small patch, whose sites may not be typical. A product can fall back until its by-product leaves, or until a further step uses it up, which is assumed to take a second. An H atom that splits off an arriving molecule on a metal is assumed not to return. This method's transition states missed our check against measurements: r²SCAN+rVV10 put 18 of 19, mostly of small molecules on silicon and metals, lower against the gas than experiments do, and was off by 0.38 eV on average (76% of their mean size, or 3.7 decades in a rate at 250 °C), and rev-vdW-DF2 by 0.30 eV (59%). A second check judged r²SCAN+rVV10's mean errors by pass marks that we fixed beforehand. Its measurements are mostly of small molecules, and its desorptions mostly of weakly bound ones, near 200 K. The 55 free-energy barriers to desorption from metals were 22% off, mostly too high, which passes, but is no better than guessing one value for all (rev-vdW-DF2 was 30% off, mostly too low, and misses). Without Au and Ag r²SCAN+rVV10's error is 32%, which would miss. The 31 on bare oxides and graphite were 18% off, which passes (rev-vdW-DF2 was 29% off, and misses). The 20 prefactors of desorption were 1.5 decades off, mostly too high, which only just passes, but is no better than guessing one value for all. The 16 free-energy barriers to a first reaction on metals were 26% off, mostly too low, which misses (rev-vdW-DF2 was 26% off, mostly too low, and misses). The 14 free-energy barriers to a layer's decomposition on metals were 51% off, mostly too high, which misses, and is no better than guessing one value for all (rev-vdW-DF2 was 50% off, and misses). The worst was four times too high, in a perfect layer that left its fragments no free site, and 3 more layers gave no value. The 10 chances that a precursor reacts at a collision were 4.2 decades off, too high in 8, which misses, and is no better than guessing one value for all (rev-vdW-DF2 was 4.0 decades off, too high in 8, and misses). About half of those references are our estimates from the dose that saturates a face, whereas the calculation is for its best site. The 12 chances that H₂ or CH₄ reacts at a collision with a metal were 1.6 decades off, too high in 12, which passes (rev-vdW-DF2 was 1.0 decades off, too high in 10, and passes). The 43 full layers' densities were 27% off, which misses. On metals the outcome was right for 42 of 43 molecules that react on heating, and 18 of 27 that leave whole, which misses. Another 5 of its slowest cases hadn't ended. No rate was checked for a precursor of Mo, Ru or Hf, on a native oxide, or for any precursor on a layer. These are calculated steps on ideal slabs, and no forecast of whether or where a film grows, even where the methods agree. A rule that we built on such steps called 22 of 50 published cases of selective deposition rightly (44%), where always saying “no selectivity” gets 25."], "members": [{"member": "amorphous SiO₂ with 4.1 OH per nm²", "note": "O–H* + AlH₃(NMe₃) → O–AlH₂(NMe₃)* + H₂.", "r²SCAN+rVV10": 0.42, "rev-vdW-DF2": 0.45, "optB88-vdW": 0.47, "HSE06-D3(BJ)": 0.52, "ωB97M-V": 0.57}, {"member": "amorphous Si₃N₄ with 4.3 NH₂ and 4.3 NH per nm²", "note": "AlH₃(NMe₃) → AlH₃* + NMe₃. Its saddle is very loose, or another motion's. In r²SCAN+rVV10 its products lie 0.35 eV above that top, which can matter more to its rate.", "r²SCAN+rVV10": 0.44, "rev-vdW-DF2": 0.39, "optB88-vdW": 0.38, "HSE06-D3(BJ)": 0.37, "ωB97M-V": 0.44}, {"member": "bare Ru(0001)", "note": "AlH₃(NMe₃) → AlH₂(NMe₃)* + H*.", "r²SCAN+rVV10": 0.11, "rev-vdW-DF2": 0.1, "optB88-vdW": 0.12}, {"member": "bare TiN(100)", "note": "AlH₃(NMe₃) → AlH₃* + NMe₃*, and then C₃H₉N leaves to the gas. Another proposed path, which might be lower, came to nothing in DFT. Its saddle is very loose, or another motion's. Its by-product was taken away and the rest relaxed. A short scan of any bond that held it met nothing harder than the reaction itself, but no saddle was searched for, so the rate is an upper limit. In r²SCAN+rVV10 its products lie 0.35 eV above that top, which can matter more to its rate.", "r²SCAN+rVV10": 0.63, "rev-vdW-DF2": 0.57, "optB88-vdW": 0.53}, {"member": "methylated amorphous SiO₂ (a model of SiOCH), with 2.8 Si–CH₃ and 1.4 OH per nm²", "note": "O–H* + AlH₃(NMe₃) → O–AlH₂(NMe₃)* + H₂.", "r²SCAN+rVV10": 0.48, "rev-vdW-DF2": 0.53, "optB88-vdW": 0.56, "HSE06-D3(BJ)": 0.56, "ωB97M-V": 0.61}], "agreement": {"margin": 0.03, "all methods": {"on_each_member's_sign": {"agree": 5, "disagree": 0}, "on_each_pair's_order": {"agree": 8, "disagree": 0, "too_close_to_tell": 2}}, "rev-vdW-DF2 against r²SCAN+rVV10": {"on_each_member's_sign": {"agree": 5, "disagree": 0}, "on_each_pair's_order": {"agree": 9, "disagree": 0, "too_close_to_tell": 1}, "mean_difference": -0.008, "mean_absolute_difference_as_percent_of_the_mean_size": 9.6, "mean_absolute_difference_in_changes_between_members_as_percent_of_their_mean_size": 27.3}, "optB88-vdW against r²SCAN+rVV10": {"on_each_member's_sign": {"agree": 5, "disagree": 0}, "on_each_pair's_order": {"agree": 8, "disagree": 0, "too_close_to_tell": 2}, "mean_difference": -0.004, "mean_absolute_difference_as_percent_of_the_mean_size": 14.4, "mean_absolute_difference_in_changes_between_members_as_percent_of_their_mean_size": 42.7}, "HSE06-D3(BJ) against r²SCAN+rVV10": {"on_each_member's_sign": {"agree": 3, "disagree": 0}, "on_each_pair's_order": {"agree": 2, "disagree": 0, "too_close_to_tell": 1}, "mean_difference": 0.0367, "mean_absolute_difference_as_percent_of_the_mean_size": 18.7, "mean_absolute_difference_in_changes_between_members_as_percent_of_their_mean_size": 283.3}, "ωB97M-V against r²SCAN+rVV10": {"on_each_member's_sign": {"agree": 3, "disagree": 0}, "on_each_pair's_order": {"agree": 2, "disagree": 0, "too_close_to_tell": 1}, "mean_difference": 0.0933, "mean_absolute_difference_as_percent_of_the_mean_size": 20.9, "mean_absolute_difference_in_changes_between_members_as_percent_of_their_mean_size": 250.0}}}, {"quantity": "the fastest reaction's effective free-energy barrier G at 250 °C and 10 Pa, in eV, such that its rate for a site is (kT/h) exp(−G/kT)", "methods_and_checks": ["Plane-wave PAW DFT on slabs in the DFT code. Learned potentials proposed the structures, r²SCAN+rVV10 converged them, and any other method is a single point on those. Energies have no zero-point terms. The fastest of the searched reactions is taken for each member, by transition-state theory at 250 °C and 10 Pa, so its sort can change along the series. No rate can exceed the gas's collisions with a site. A star marks what is bound to the surface, and an amorphous face is one small patch, whose sites may not be typical. A product can fall back until its by-product leaves, or until a further step uses it up, which is assumed to take a second. An H atom that splits off an arriving molecule on a metal is assumed not to return. This method's transition states missed our check against measurements: r²SCAN+rVV10 put 18 of 19, mostly of small molecules on silicon and metals, lower against the gas than experiments do, and was off by 0.38 eV on average (76% of their mean size, or 3.7 decades in a rate at 250 °C), and rev-vdW-DF2 by 0.30 eV (59%). A second check judged r²SCAN+rVV10's mean errors by pass marks that we fixed beforehand. Its measurements are mostly of small molecules, and its desorptions mostly of weakly bound ones, near 200 K. The 55 free-energy barriers to desorption from metals were 22% off, mostly too high, which passes, but is no better than guessing one value for all (rev-vdW-DF2 was 30% off, mostly too low, and misses). Without Au and Ag r²SCAN+rVV10's error is 32%, which would miss. The 31 on bare oxides and graphite were 18% off, which passes (rev-vdW-DF2 was 29% off, and misses). The 20 prefactors of desorption were 1.5 decades off, mostly too high, which only just passes, but is no better than guessing one value for all. The 16 free-energy barriers to a first reaction on metals were 26% off, mostly too low, which misses (rev-vdW-DF2 was 26% off, mostly too low, and misses). The 14 free-energy barriers to a layer's decomposition on metals were 51% off, mostly too high, which misses, and is no better than guessing one value for all (rev-vdW-DF2 was 50% off, and misses). The worst was four times too high, in a perfect layer that left its fragments no free site, and 3 more layers gave no value. The 10 chances that a precursor reacts at a collision were 4.2 decades off, too high in 8, which misses, and is no better than guessing one value for all (rev-vdW-DF2 was 4.0 decades off, too high in 8, and misses). About half of those references are our estimates from the dose that saturates a face, whereas the calculation is for its best site. The 12 chances that H₂ or CH₄ reacts at a collision with a metal were 1.6 decades off, too high in 12, which passes (rev-vdW-DF2 was 1.0 decades off, too high in 10, and passes). The 43 full layers' densities were 27% off, which misses. On metals the outcome was right for 42 of 43 molecules that react on heating, and 18 of 27 that leave whole, which misses. Another 5 of its slowest cases hadn't ended. No rate was checked for a precursor of Mo, Ru or Hf, on a native oxide, or for any precursor on a layer. These are calculated steps on ideal slabs, and no forecast of whether or where a film grows, even where the methods agree. A rule that we built on such steps called 22 of 50 published cases of selective deposition rightly (44%), where always saying “no selectivity” gets 25."], "members": [{"member": "amorphous SiO₂ with 4.1 OH per nm²", "note": "O–H* + AlH₃(NMe₃) → O–AlH₂(NMe₃)* + H₂. In r²SCAN+rVV10 that rate is 10^4.4 s⁻¹.", "r²SCAN+rVV10": 0.9, "rev-vdW-DF2": 0.9, "optB88-vdW": 0.9, "HSE06-D3(BJ)": 0.9, "ωB97M-V": 0.92}, {"member": "amorphous Si₃N₄ with 4.3 NH₂ and 4.3 NH per nm²", "note": "AlH₃(NMe₃) → AlH₃* + NMe₃. Its saddle is very loose, or another motion's. In r²SCAN+rVV10 its products lie 0.35 eV above that top, which can matter more to its rate. In r²SCAN+rVV10 that rate is 10^4.4 s⁻¹.", "r²SCAN+rVV10": 0.9, "rev-vdW-DF2": 0.9, "optB88-vdW": 0.9, "HSE06-D3(BJ)": 0.9, "ωB97M-V": 0.9}, {"member": "bare Cu(111)", "note": "AlH₃(NMe₃) → AlH₂(NMe₃)* + H*. A path with no barrier was found. In r²SCAN+rVV10 that rate is 10^4.4 s⁻¹. Even unreacted, the molecule stays bound for over a second.", "r²SCAN+rVV10": 0.9, "rev-vdW-DF2": 0.9, "optB88-vdW": 0.9}, {"member": "bare Ru(0001)", "note": "AlH₃(NMe₃) → AlH₂(NMe₃)* + H*. In r²SCAN+rVV10 that rate is 10^4.4 s⁻¹. By r²SCAN+rVV10 at 250 °C its H could return within a second, so its rate holds only if that H is carried off. Even unreacted, the molecule stays bound for over a second.", "r²SCAN+rVV10": 0.9, "rev-vdW-DF2": 0.9, "optB88-vdW": 0.9}, {"member": "bare TiN(100)", "note": "AlH₃(NMe₃) → AlH₃* + NMe₃*, and then C₃H₉N leaves to the gas. Another proposed path, which might be lower, came to nothing in DFT. Its saddle is very loose, or another motion's. Its by-product was taken away and the rest relaxed. A short scan of any bond that held it met nothing harder than the reaction itself, but no saddle was searched for, so the rate is an upper limit. In r²SCAN+rVV10 its products lie 0.35 eV above that top, which can matter more to its rate. In r²SCAN+rVV10 that rate is 10^4.4 s⁻¹. Even unreacted, the molecule stays bound for over a second.", "r²SCAN+rVV10": 0.9, "rev-vdW-DF2": 0.9, "optB88-vdW": 0.9}, {"member": "methylated amorphous SiO₂ (a model of SiOCH), with 2.8 Si–CH₃ and 1.4 OH per nm²", "note": "O–H* + AlH₃(NMe₃) → O–AlH₂(NMe₃)* + H₂. In r²SCAN+rVV10 that rate is 10^2.3 s⁻¹.", "r²SCAN+rVV10": 1.11, "rev-vdW-DF2": 1.19, "optB88-vdW": 1.03, "HSE06-D3(BJ)": 1.11, "ωB97M-V": 1.22}], "agreement": {"margin": 0.05, "all methods": {"on_each_member's_sign": {"agree": 6, "disagree": 0}, "on_each_pair's_order": {"agree": 5, "disagree": 0, "too_close_to_tell": 10}}, "rev-vdW-DF2 against r²SCAN+rVV10": {"on_each_member's_sign": {"agree": 6, "disagree": 0}, "on_each_pair's_order": {"agree": 5, "disagree": 0, "too_close_to_tell": 10}, "mean_difference": 0.0133, "mean_absolute_difference_as_percent_of_the_mean_size": 1.4, "mean_absolute_difference_in_changes_between_members_as_percent_of_their_mean_size": 38.1}, "optB88-vdW against r²SCAN+rVV10": {"on_each_member's_sign": {"agree": 6, "disagree": 0}, "on_each_pair's_order": {"agree": 5, "disagree": 0, "too_close_to_tell": 10}, "mean_difference": -0.0133, "mean_absolute_difference_as_percent_of_the_mean_size": 1.4, "mean_absolute_difference_in_changes_between_members_as_percent_of_their_mean_size": 38.1}, "HSE06-D3(BJ) against r²SCAN+rVV10": {"on_each_member's_sign": {"agree": 3, "disagree": 0}, "on_each_pair's_order": {"agree": 2, "disagree": 0, "too_close_to_tell": 1}, "mean_difference": 0.0, "mean_absolute_difference_as_percent_of_the_mean_size": 0.0, "mean_absolute_difference_in_changes_between_members_as_percent_of_their_mean_size": 0.0}, "ωB97M-V against r²SCAN+rVV10": {"on_each_member's_sign": {"agree": 3, "disagree": 0}, "on_each_pair's_order": {"agree": 2, "disagree": 0, "too_close_to_tell": 1}, "mean_difference": 0.0433, "mean_absolute_difference_as_percent_of_the_mean_size": 4.5, "mean_absolute_difference_in_changes_between_members_as_percent_of_their_mean_size": 52.4}}}]}